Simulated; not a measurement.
{"formula": "Mn2Cu3Ge", "space_group": "P6_3/mmc", "property": "magnetic ground state among collinear orders", "method": {"name": "r²SCAN", "program": "dft", "known_error": "On metals of V to Ni other than oxides and halides in our tests, it told rightly whether a magnet has a net moment or is an antiferromagnet in 82 of 96, made strong magnets' net moments 14% too large on average, and gave moments to 13 of 22 that have no magnetic order. Its competing phases and elements may have used one too. Put on one zero, their energies agreed within 0.13 meV per atom in nine of ten, but about one magnetic run in fifty ended in another state."}, "notes": ["The moments are spins alone, and a site's is that within a sphere whose radius is about 0.4 of its atom's shortest bond.", "r²SCAN can give a metal moments that are too large, or that the real one lacks, and can choose the wrong order.", "r²SCAN's large moments on Mn made several metals' volumes over 5% too large in our tests."], "caution": "Some of these results are doubtful; see the notes after them.", "values": {"magnetic_order": "antiferromagnetic", "kind_of_order_is_decided_in_this_method": true, "net_moment_μB_per_formula_unit": 0.0, "site_moments_μB": {"Mn": [4.1, -4.1]}, "list_of_orders": [{"order": "the ground state's order (spins opposed in all of the Mn–Mn pairs at 2.94 Å and 2/3 at 2.99 Å)", "energy_meV_per_magnetic_atom": -108}, {"order": "spins opposed in none of the Mn–Mn pairs at 2.94 Å and 2/3 at 2.99 Å", "energy_meV_per_magnetic_atom": -62}, {"order": "spins opposed in none of the Mn–Mn pairs at 2.94 Å and 1/3 at 2.99 Å", "energy_meV_per_magnetic_atom": -40}, {"order": "spins opposed in all of the Mn–Mn pairs at 2.94 Å and none at 2.99 Å", "energy_meV_per_magnetic_atom": -38}, {"order": "parallel spins", "energy_meV_per_magnetic_atom": 0}]}, "structure": {"cell": {"a": 4.882, "c": 7.794}, "sites": [["Mn", "4f", "1/3", "2/3", 0.0624], ["Cu", "6h", 0.8286, 0.6572, 0.25], ["Ge", "2a", 0, 0, 0]], "relaxed_in": "r²SCAN", "starting_structure": "a calculated one from the Materials Cloud three-dimensional crystals database, as copied in the data set Massive Atomic Diversity"}, "ground_state": {"method": "r²SCAN", "program": "dft", "energy_above_hull_meV_per_atom": 0}, "notes_on_the_results": {"notes": ["By their coarse meshes of k-points, the list's energies can be several meV off.", "Spins are opposed in all of the Mn–Mn pairs at 2.92 Å and in 2/3 at 2.98 Å.", "This is the lowest state found from ten collinear starts. The list's distances and energies, per Mn, are from rougher runs with fewer k-points, on the structure relaxed from parallel spins. With the two compared states relaxed and with the full k-points, this state lies 108 meV per Mn below parallel spins. The list leaves out further states, from −36 up.", "In its magnetic order, a distortion strains the crystal by up to 0.7% and shifts atoms by up to 0.03 Å, which is averaged out in the structure that is given."]}}